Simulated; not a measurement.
{"material": "amorphous Zr₈₃Hf₁₀Al₇ oxide", "nominal_atomic_percent": {"Al": 2.36, "Hf": 3.37, "O": 66.27, "Zr": 27.99}, "how_its_cells_were_made": "The learned potential PET-MAD-S 1.6 cooled 6 melts of about 99 atoms (starting temperature 3700 to 4300 K) at 82 to 280 K/ps, with its pressure corrected to DFT's, to 45% of their starting temperature, and then to 300 K in a few ps. VASP, in r²SCAN+rVV10 without spin, then relaxed each glass's atoms and volume at 0 K. Springs kept the hot anions from pairing. So fast a quench leaves more disorder than a real glass has, and the composition may really crystallise or unmix.", "cell": "Number 4 of 6. One cell's values scatter about the glass's.", "atoms_in_the_cell": {"Al": 4, "Hf": 3, "O": 66, "Zr": 27}, "structure": {"method": "A learned potential's quench, last relaxed in r²SCAN+rVV10 by our DFT code.", "cubic_cell_side_angstrom": 10.705, "positions_angstrom": {"Al": [[3.36, 5.98, 2.17], [8.58, 9.07, 7.22], [4.12, 3.82, 4.83], [6.99, 8.63, 9.77]], "Hf": [[8.0, 7.38, 4.0], [1.47, 5.5, 4.77], [7.21, 1.99, 7.56]], "O": [[6.83, 1.22, 5.67], [7.25, 5.54, 3.18], [5.44, 3.11, 3.67], [4.01, 2.27, 5.75], [6.88, 7.79, 2.32], [3.94, 9.61, 0.34], [1.27, 1.85, 7.18], [5.48, 4.61, 5.81], [0.23, 0.66, 9.98], [8.09, 5.95, 5.47], [8.29, 2.58, 3.51], [0.44, 2.4, 2.28], [1.78, 9.96, 4.37], [8.72, 9.0, 10.38], [5.33, 1.52, 8.12], [0.91, 6.34, 8.74], [1.57, 7.29, 5.65], [9.71, 1.87, 5.9], [7.12, 1.61, 10.06], [1.36, 1.97, 4.64], [8.09, 5.96, 10.61], [2.3, 1.22, 1.02], [0.82, 3.42, 9.11], [3.14, 4.54, 3.4], [5.85, 6.59, 7.53], [7.94, 3.6, 6.37], [6.58, 0.47, 3.09], [9.23, 2.41, 0.4], [3.34, 3.83, 8.28], [3.55, 7.64, 7.58], [0.81, 9.83, 1.62], [5.83, 7.52, 0.01], [10.61, 4.72, 0.36], [7.32, 8.6, 5.87], [4.48, 7.49, 5.18], [7.93, 10.52, 8.17], [10.49, 7.57, 0.51], [3.45, 1.62, 3.24], [3.2, 0.75, 9.29], [0.12, 4.35, 5.78], [6.48, 10.0, 0.25], [7.12, 3.83, 1.03], [1.65, 9.96, 7.13], [3.84, 5.94, 9.39], [4.3, 9.88, 3.33], [10.12, 8.34, 7.9], [9.49, 10.03, 6.0], [2.95, 4.8, 5.88], [9.67, 7.23, 2.9], [8.52, 9.32, 3.51], [5.47, 9.2, 8.73], [9.25, 5.11, 8.42], [4.71, 4.99, 1.45], [2.09, 8.57, 9.53], [9.01, 2.28, 8.55], [7.86, 7.69, 8.41], [0.16, 4.77, 3.33], [4.56, 10.22, 5.93], [2.22, 6.17, 0.8], [1.93, 6.8, 3.19], [10.23, 0.6, 3.76], [2.46, 3.6, 0.53], [4.16, 7.55, 2.37], [6.83, 3.94, 8.59], [5.2, 1.73, 0.95], [8.7, 0.24, 1.33]], "Zr": [[4.03, 7.92, 9.64], [9.66, 7.0, 9.45], [10.37, 2.9, 4.1], [4.17, 5.56, 7.33], [9.59, 9.11, 1.71], [4.98, 0.86, 4.47], [10.43, 3.21, 7.39], [8.39, 0.36, 4.51], [1.56, 0.74, 2.92], [3.06, 8.36, 4.1], [5.38, 8.57, 6.61], [3.26, 1.98, 7.62], [7.09, 4.06, 4.55], [8.87, 0.48, 9.94], [6.53, 5.88, 1.27], [7.52, 5.49, 7.35], [0.6, 0.35, 5.83], [7.32, 1.81, 1.6], [0.62, 2.54, 0.3], [0.36, 6.08, 1.76], [1.92, 10.31, 10.53], [3.87, 2.97, 1.82], [5.42, 9.13, 1.83], [8.33, 3.92, 10.06], [5.2, 0.54, 9.92], [2.05, 4.99, 9.77], [1.43, 8.09, 7.54]]}}, "density": {"method": "The volume that VASP's r²SCAN+rVV10 gave after the learned potential's quench.", "known_error": "It was 4% from the measured density (root mean square) in 45 oxide glasses and dense films.", "g_per_cm3": 5.63}, "thermal_conductivity": {"method": "Calculated by the harmonic theory of Allen and Feldman, in r²SCAN+rVV10 without spin, by our plane-wave PAW DFT code. That relaxed the cell's atoms again at its volume, to 0.003 eV/Å, and found its force constants by perturbation theory, at 500 eV and Γ. They were interpolated to 4×4×4 wavevectors, with the long-ranged forces of the Born charges. A mode's diffusivity sums its couplings to the others by the heat flux, and we gave that sum's delta function a Gaussian's standard deviation of 1.2 meV, which is four spacings of the lower half of the modes. The modes have Bose–Einstein statistics, and the structure is frozen at every temperature. Anharmonicity, the long free paths of sound waves, any electrons' heat and a film's interfaces are left out.", "known_error": "It usually reads low, and it failed its check on films. For about 55 bulk oxide glasses at room temperature, it gave a median 0.8 of the measured value, and 0.65 to 1.1 for eight in ten. About a quarter of those were measured as diffusivities, which we multiplied by our own heat capacities. For 19 oxide and nitride films the median was 0.8 too, but that range was 0.5 to 1.6, and it predicted the changes between one laboratory's films no better than assuming none. In–Zn and In–Ga–Zn oxides read 0.45 to 0.75, and no oxide of Hf or Zr could be checked. Other temperatures are nearly unchecked, and the cold values can be much lower still, as Si₃N₄'s was at 100 K.", "at_300_k_w_per_m_k": 0.997, "along_x_y_and_z_at_300_k_w_per_m_k": [0.919, 1.06, 1.02], "by_temperature_w_per_m_k": {"100 K": 0.469, "150 K": 0.673, "200 K": 0.82, "250 K": 0.924, "300 K": 0.997, "400 K": 1.09, "500 K": 1.14, "600 K": 1.17}}, "dielectric_response": {"method": "Perturbation theory in r²SCAN+rVV10 by our DFT code, on a shifted 2×2×2 mesh, with the ions' part from the harmonic modes at Γ. One soft mode can dominate that part in a cell.", "known_error": "These weren't themselves checked against measurements. In 356 oxide cells both constants were a median 2% above those of a method in VASP, whose static constant erred by about 25% against measured oxides. That one was 1.6 to 1.8 times too high for five of nine films with much La or Zr, and only 0.4 to 0.6 of the four highest measured constants, those of Nb₂O₅, SrTa₂O₆, LaLuO₃ and a bismuth borate.", "electronic_dielectric_constant": 4.51, "static_dielectric_constant": 19.7, "mean_born_charges_e": {"Al": 3.06, "Hf": 4.99, "O": -2.5, "Zr": 5.1}}, "notes_on_the_results": {"remarks": ["3 of the 6 melts showed Bragg peaks at first, and ended amorphous only when cooled again, faster."]}, "run_times": ["r²SCAN+rVV10 relaxation, perturbation theory with a field and Allen–Feldman sums in our DFT code (100 atoms): 527 s on 16 vCPUs (AMD EPYC)."]}